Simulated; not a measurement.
{"material": "amorphous HfZnO₃ on 4H-SiC", "family": "amorphous insulators on GaN and silicon carbide", "design": {"channel": "4H-SiC", "host": "Hf", "guest": "Zn", "share": 0.5, "nitrogen": 0}, "what": "one periodic stack of amorphous HfZnO₃ and 4H-SiC(0001), with two interfaces", "formula": "Hf21Zn21C120H24O75Si120", "method": "Quenched from the melt with the learned potential PET-MAD, and partly relaxed in r²SCAN with the channel's inner planes held. The barriers use this stack's line-up, HSE06 edges for the channel, and dielectric-dependent PBE0 edges for the vibrating glass. The channel is two mirrored halves, whose backs are capped with hydrogen and face each other across a gap.", "check_against_measurements": {"summary": "Barriers for holes were compared with 18 photoemission values from three groups, mostly of simple oxides on GaN. A change of insulator within one group's values was 0.63 eV off, against 1.03 eV for predicting no change, but among the metal oxides alone it was hardly better than predicting no change. Barriers for electrons failed the same check (1.6 eV off, no better than no change), and oxynitrides, the interface's own dipole and the other properties are unchecked.", "properties": {"barrier for holes": {"bar": "missed, with an error in a change of 0.63 eV, where 0.5 was allowed and predicting no change gives 1.03", "least_change_taken_as_resolved": "0.65 eV"}}, "failed": {"barrier for electrons": "an error in a change of 1.63 eV, against a bar of 0.50 and 1.60 for predicting no change"}}, "known_limit": "Against 12 measured cases on GaN and SiC, ten of this method's conduction edges were within about 0.8 eV, as often high as low. MgO's was about 3 eV too low, and that of an oxide of Al and Ti 1.5 eV too high. So a change in the barrier for electrons between insulators was no better than predicting none.", "caveats": ["By our own rule, a cell is partly crystallised if its cations' strongest Bragg peak is over half a perfect crystal's. Glassy ones have 0.15 to 0.4 of it, and some lie between.", "The hybrid's gaps of these glasses can miss those of real films by about 2 eV either way. Silica's is 9.9 eV against a measured 8.9 (Afanas'ev and Stesmans, 2000), and MgO's barriers on GaN are 2.3 eV for holes and 0.1 for electrons, against a measured 1.2 and 2.8 (Supardan and colleagues, 2019)."], "against_photoemission": "This very pair wasn't compared. In the check's Al₂Hf₂O₇ on 4H-SiC, the insulator's conduction edge over the channel's valence edge is 0.24 eV below one group's measured value, and the barrier for holes is 1.01 eV above one group's measured value. In the check's HfO₂ on 4H-SiC, the insulator's conduction edge over the channel's valence edge is 0.23 eV above one group's measured value, and the barrier for holes is 0.57 eV above one group's measured value. This design may miss by another amount.", "quench_ps": 14.4, "partly_crystallised": false, "strongest_bragg_peak_of_the_cations": 0.485, "barriers_ev": {"electrons": -0.123, "holes": 1.997}, "r2scan_gap_at_one_k_point_ev": 2.934, "largest_force_left_ev_angstrom": 0.105, "structure_from_learned_potential": {"lattice_angstrom": [[9.228, 5.328, 0.0], [-9.228, 5.328, 0.0], [0.0, 0.0, 43.502]], "sites_fractional": [["Si", 0.0055, 0.5028, 0.6307], ["Si", 0.1731, 0.8365, 0.63], ["Si", 0.0026, 0.0007, 0.6309], ["Si", 0.1708, 0.3352, 0.631], ["Si", 0.338, 0.6691, 0.6295], ["Si", 0.3364, 0.1685, 0.6297], ["Si", 0.5033, 0.5036, 0.6287], ["Si", 0.6711, 0.8373, 0.6297], ["Si", 0.505, 0.0034, 0.6292], ["Si", 0.6688, 0.3394, 0.6316], ["Si", 0.836, 0.6692, 0.6307], ["Si", 0.8364, 0.1703, 0.6302], ["C", 0.1706, 0.6691, 0.6157], ["C", 0.3371, 0.0022, 0.6152], ["C", 0.1686, 0.1679, 0.6163], ["C", 0.3351, 0.5015, 0.6155], ["C", 0.5035, 0.8357, 0.6153], ["C", 0.5023, 0.3357, 0.6156], ["C", 0.6711, 0.6702, 0.6152], ["C", 0.8377, 0.0038, 0.6158], ["C", 0.6705, 0.1721, 0.6161], ["C", 0.8377, 0.5031, 0.6166], ["C", 0.0041, 0.8349, 0.6165], ["C", 0.0039, 0.3358, 0.6163], ["Si", 0.167, 0.667, 0.5722], ["Si", 0.3338, 0.0002, 0.572], ["Si", 0.1667, 0.1669, 0.5725], ["Si", 0.3332, 0.5, 0.5721], ["Si", 0.5005, 0.8336, 0.572], ["Si", 0.5004, 0.3335, 0.5722], ["Si", 0.6676, 0.6673, 0.572], ["Si", 0.8342, 0.0008, 0.5723], ["Si", 0.6674, 0.1679, 0.5724], ["Si", 0.834, 0.5004, 0.5727], ["Si", 0.0005, 0.8335, 0.5725], ["Si", 0.0006, 0.3337, 0.5725], ["C", 0.1667, 0.5, 0.5577], ["C", 0.3333, 0.8333, 0.5577], ["C", 0.1667, 1.0, 0.5577], ["C", 0.3333, 0.3333, 0.5577], ["C", 0.5, 0.6667, 0.5577], ["C", 0.5, 0.1667, 0.5577], ["C", 0.6667, 0.5, 0.5577], ["C", 0.8333, 0.8333, 0.5577], ["C", 0.6667, 1.0, 0.5577], ["C", 0.8333, 0.3333, 0.5577], ["C", 0.0, 0.6667, 0.5577], ["C", 0.0, 0.1667, 0.5577], ["Si", 0.1667, 0.5, 0.5142], ["Si", 0.3333, 0.8333, 0.5142], ["Si", 0.1667, 1.0, 0.5142], ["Si", 0.3333, 0.3333, 0.5142], ["Si", 0.5, 0.6667, 0.5142], ["Si", 0.5, 0.1667, 0.5142], ["Si", 0.6667, 0.5, 0.5142], ["Si", 0.8333, 0.8333, 0.5142], ["Si", 0.6667, 1.0, 0.5142], ["Si", 0.8333, 0.3333, 0.5142], ["Si", 0.0, 0.6667, 0.5142], ["Si", 0.0, 0.1667, 0.5142], ["C", 0.1667, 0.6667, 0.4997], ["C", 0.3333, 0.0, 0.4997], ["C", 0.1667, 0.1667, 0.4997], ["C", 0.3333, 0.5, 0.4997], ["C", 0.5, 0.8333, 0.4997], ["C", 0.5, 0.3333, 0.4997], ["C", 0.6667, 0.6667, 0.4997], ["C", 0.8333, 0.0, 0.4997], ["C", 0.6667, 0.1667, 0.4997], ["C", 0.8333, 0.5, 0.4997], ["C", 0.0, 0.8333, 0.4997], ["C", 0.0, 0.3333, 0.4997], ["Si", 0.1667, 0.6667, 0.4563], ["Si", 0.3333, 0.0, 0.4563], ["Si", 0.1667, 0.1667, 0.4563], ["Si", 0.3333, 0.5, 0.4563], ["Si", 0.5, 0.8333, 0.4563], ["Si", 0.5, 0.3333, 0.4563], ["Si", 0.6667, 0.6667, 0.4563], ["Si", 0.8333, 0.0, 0.4563], ["Si", 0.6667, 0.1667, 0.4563], ["Si", 0.8333, 0.5, 0.4563], ["Si", 0.0, 0.8333, 0.4563], ["Si", 0.0, 0.3333, 0.4563], ["C", 1.0, 0.5, 0.442], ["C", 0.1667, 0.8333, 0.442], ["C", 0.0, 0.0, 0.442], ["C", 0.1667, 0.3333, 0.442], ["C", 0.3333, 0.6667, 0.442], ["C", 0.3333, 0.1667, 0.442], ["C", 0.5, 0.5, 0.442], ["C", 0.6667, 0.8333, 0.442], ["C", 0.5, 1.0, 0.442], ["C", 0.6667, 0.3333, 0.442], ["C", 0.8333, 0.6667, 0.442], ["C", 0.8333, 0.1667, 0.442], ["Si", 1.0, 0.5, 0.3984], ["Si", 0.1667, 0.8333, 0.3984], ["Si", 0.0, 0.0, 0.3984], ["Si", 0.1667, 0.3333, 0.3984], ["Si", 0.3333, 0.6667, 0.3984], ["Si", 0.3333, 0.1667, 0.3984], ["Si", 0.5, 0.5, 0.3984], ["Si", 0.6667, 0.8333, 0.3984], ["Si", 0.5, 1.0, 0.3984], ["Si", 0.6667, 0.3333, 0.3984], ["Si", 0.8333, 0.6667, 0.3984], ["Si", 0.8333, 0.1667, 0.3984], ["C", 0.1667, 0.6667, 0.3839], ["C", 0.3333, 0.0, 0.3839], ["C", 0.1667, 0.1667, 0.3839], ["C", 0.3333, 0.5, 0.3839], ["C", 0.5, 0.8333, 0.3839], ["C", 0.5, 0.3333, 0.3839], ["C", 0.6667, 0.6667, 0.3839], ["C", 0.8333, 0.0, 0.3839], ["C", 0.6667, 0.1667, 0.3839], ["C", 0.8333, 0.5, 0.3839], ["C", 0.0, 0.8333, 0.3839], ["C", 0.0, 0.3333, 0.3839], ["H", 0.1667, 0.6667, 0.3593], ["H", 0.3333, 0.0, 0.3593], ["H", 0.1667, 0.1667, 0.3593], ["H", 0.3333, 0.5, 0.3593], ["H", 0.5, 0.8333, 0.3593], ["H", 0.5, 0.3333, 0.3593], ["H", 0.6667, 0.6667, 0.3593], ["H", 0.8333, 0.0, 0.3593], ["H", 0.6667, 0.1667, 0.3593], ["H", 0.8333, 0.5, 0.3593], ["H", 0.0, 0.8333, 0.3593], ["H", 0.0, 0.3333, 0.3593], ["Si", 0.999, 0.5042, 0.0012], ["Si", 0.1666, 0.8353, 0.9999], ["Si", 0.9984, 0.0017, 0.9983], ["Si", 0.1616, 0.3363, 0.9983], ["Si", 0.3325, 0.6696, 0.0009], ["Si", 0.3332, 0.1685, 0.9987], ["Si", 0.5008, 0.5065, 0.9981], ["Si", 0.6641, 0.8364, 0.0008], ["Si", 0.4987, 0.0026, 0.9998], ["Si", 0.6645, 0.3338, 0.9993], ["Si", 0.8315, 0.6687, 0.9994], ["Si", 0.8312, 0.1704, 0.0006], ["C", 0.1666, 0.6698, 0.0149], ["C", 0.3322, 0.0028, 0.0142], ["C", 0.1653, 0.1693, 0.0124], ["C", 0.3315, 0.5006, 0.0132], ["C", 0.4983, 0.8361, 0.0149], ["C", 0.4986, 0.3372, 0.0131], ["C", 0.6658, 0.6695, 0.0143], ["C", 0.8336, 0.0029, 0.0137], ["C", 0.6648, 0.1687, 0.0146], ["C", 0.8303, 0.5016, 0.0141], ["C", 0.9991, 0.8362, 0.0135], ["C", 0.9988, 0.3362, 0.0148], ["Si", 0.1668, 0.6674, 0.0581], ["Si", 0.3332, 0.0006, 0.0576], ["Si", 0.1664, 0.167, 0.057], ["Si", 0.333, 0.4996, 0.0573], ["Si", 0.4996, 0.8339, 0.0581], ["Si", 0.4997, 0.3342, 0.0572], ["Si", 0.6664, 0.6667, 0.0577], ["Si", 0.8337, 0.0004, 0.0576], ["Si", 0.6663, 0.1672, 0.0579], ["Si", 0.8324, 0.5001, 0.0577], ["Si", 0.9998, 0.834, 0.0574], ["Si", 0.0, 0.3338, 0.058], ["C", 0.1667, 0.5, 0.0722], ["C", 0.3333, 0.8333, 0.0722], ["C", 0.1667, 1.0, 0.0722], ["C", 0.3333, 0.3333, 0.0722], ["C", 0.5, 0.6667, 0.0722], ["C", 0.5, 0.1667, 0.0722], ["C", 0.6667, 0.5, 0.0722], ["C", 0.8333, 0.8333, 0.0722], ["C", 0.6667, 1.0, 0.0722], ["C", 0.8333, 0.3333, 0.0722], ["C", 0.0, 0.6667, 0.0722], ["C", 0.0, 0.1667, 0.0722], ["Si", 0.1667, 0.5, 0.1158], ["Si", 0.3333, 0.8333, 0.1158], ["Si", 0.1667, 1.0, 0.1158], ["Si", 0.3333, 0.3333, 0.1158], ["Si", 0.5, 0.6667, 0.1158], ["Si", 0.5, 0.1667, 0.1158], ["Si", 0.6667, 0.5, 0.1158], ["Si", 0.8333, 0.8333, 0.1158], ["Si", 0.6667, 1.0, 0.1158], ["Si", 0.8333, 0.3333, 0.1158], ["Si", 0.0, 0.6667, 0.1158], ["Si", 0.0, 0.1667, 0.1158], ["C", 0.1667, 0.6667, 0.1303], ["C", 0.3333, 0.0, 0.1303], ["C", 0.1667, 0.1667, 0.1303], ["C", 0.3333, 0.5, 0.1303], ["C", 0.5, 0.8333, 0.1303], ["C", 0.5, 0.3333, 0.1303], ["C", 0.6667, 0.6667, 0.1303], ["C", 0.8333, 0.0, 0.1303], ["C", 0.6667, 0.1667, 0.1303], ["C", 0.8333, 0.5, 0.1303], ["C", 0.0, 0.8333, 0.1303], ["C", 0.0, 0.3333, 0.1303], ["Si", 0.1667, 0.6667, 0.1737], ["Si", 0.3333, 0.0, 0.1737], ["Si", 0.1667, 0.1667, 0.1737], ["Si", 0.3333, 0.5, 0.1737], ["Si", 0.5, 0.8333, 0.1737], ["Si", 0.5, 0.3333, 0.1737], ["Si", 0.6667, 0.6667, 0.1737], ["Si", 0.8333, 0.0, 0.1737], ["Si", 0.6667, 0.1667, 0.1737], ["Si", 0.8333, 0.5, 0.1737], ["Si", 0.0, 0.8333, 0.1737], ["Si", 0.0, 0.3333, 0.1737], ["C", 1.0, 0.5, 0.188], ["C", 0.1667, 0.8333, 0.188], ["C", 0.0, 0.0, 0.188], ["C", 0.1667, 0.3333, 0.188], ["C", 0.3333, 0.6667, 0.188], ["C", 0.3333, 0.1667, 0.188], ["C", 0.5, 0.5, 0.188], ["C", 0.6667, 0.8333, 0.188], ["C", 0.5, 1.0, 0.188], ["C", 0.6667, 0.3333, 0.188], ["C", 0.8333, 0.6667, 0.188], ["C", 0.8333, 0.1667, 0.188], ["Si", 1.0, 0.5, 0.2315], ["Si", 0.1667, 0.8333, 0.2315], ["Si", 0.0, 0.0, 0.2315], ["Si", 0.1667, 0.3333, 0.2315], ["Si", 0.3333, 0.6667, 0.2315], ["Si", 0.3333, 0.1667, 0.2315], ["Si", 0.5, 0.5, 0.2315], ["Si", 0.6667, 0.8333, 0.2315], ["Si", 0.5, 1.0, 0.2315], ["Si", 0.6667, 0.3333, 0.2315], ["Si", 0.8333, 0.6667, 0.2315], ["Si", 0.8333, 0.1667, 0.2315], ["C", 0.1667, 0.6667, 0.246], ["C", 0.3333, 0.0, 0.246], ["C", 0.1667, 0.1667, 0.246], ["C", 0.3333, 0.5, 0.246], ["C", 0.5, 0.8333, 0.246], ["C", 0.5, 0.3333, 0.246], ["C", 0.6667, 0.6667, 0.246], ["C", 0.8333, 0.0, 0.246], ["C", 0.6667, 0.1667, 0.246], ["C", 0.8333, 0.5, 0.246], ["C", 0.0, 0.8333, 0.246], ["C", 0.0, 0.3333, 0.246], ["H", 0.1667, 0.6667, 0.2706], ["H", 0.3333, 0.0, 0.2706], ["H", 0.1667, 0.1667, 0.2706], ["H", 0.3333, 0.5, 0.2706], ["H", 0.5, 0.8333, 0.2706], ["H", 0.5, 0.3333, 0.2706], ["H", 0.6667, 0.6667, 0.2706], ["H", 0.8333, 0.0, 0.2706], ["H", 0.6667, 0.1667, 0.2706], ["H", 0.8333, 0.5, 0.2706], ["H", 0.0, 0.8333, 0.2706], ["H", 0.0, 0.3333, 0.2706], ["O", 0.5911, 0.093, 0.8959], ["Hf", 0.1594, 0.9983, 0.8765], ["Zn", 0.1845, 0.1932, 0.9393], ["O", 0.8549, 0.2931, 0.727], ["Zn", 0.6806, 0.5012, 0.9364], ["O", 0.3005, 0.1864, 0.8444], ["O", 0.513, 0.531, 0.9599], ["Hf", 0.4315, 0.1614, 0.8145], ["O", 0.6761, 0.8475, 0.6671], ["O", 0.3958, 0.3603, 0.7192], ["O", 0.3541, 0.9903, 0.7833], ["O", 0.0235, 0.1659, 0.7211], ["Hf", 0.1791, 0.2673, 0.8166], ["O", 0.3385, 0.6735, 0.963], ["Zn", 0.7033, 0.2647, 0.8698], ["O", 0.5405, 0.8495, 0.7822], ["O", 0.3679, 0.758, 0.9044], ["Hf", 0.4206, 0.9242, 0.8732], ["Zn", 0.4372, 0.3871, 0.7616], ["O", 0.341, 0.6708, 0.6676], ["O", 0.8823, 0.7259, 0.8396], ["O", 0.3967, 0.5217, 0.8989], ["Hf", 0.7138, 0.517, 0.8213], ["Zn", 0.8077, 0.9934, 0.9372], ["O", 0.3289, 0.4477, 0.8394], ["O", 0.2509, 0.9166, 0.8458], ["Zn", 0.0022, 0.8453, 0.6972], ["Hf", 0.8956, 0.6535, 0.7571], ["O", 0.6677, 0.3524, 0.669], ["O", 0.0472, 0.833, 0.7825], ["O", 0.8162, 0.2007, 0.8377], ["Hf", 0.9229, 0.1225, 0.8648], ["O", 0.3645, 0.8436, 0.7173], ["O", 0.5484, 0.6657, 0.7182], ["O", 0.1055, 0.6041, 0.8505], ["O", 0.4071, 0.7427, 0.8469], ["Zn", 0.8431, 0.0077, 0.6915], ["O", 0.5683, 0.3276, 0.8475], ["O", 0.9512, 0.9492, 0.8858], ["O", 0.5279, 0.3382, 0.9098], ["O", 0.0255, 0.5094, 0.6686], ["Hf", 0.37, 0.0305, 0.6973], ["O", 0.997, 0.0003, 0.959], ["O", 0.8215, 0.7604, 0.7271], ["O", 0.1897, 0.0078, 0.7192], ["O", 0.7352, 0.6672, 0.7844], ["O", 0.8279, 0.9709, 0.7839], ["Hf", 0.9547, 0.5834, 0.8844], ["Hf", 0.4218, 0.3628, 0.8752], ["O", 0.1602, 0.6056, 0.7931], ["Hf", 0.9903, 0.4407, 0.8184], ["O", 0.1111, 0.5297, 0.907], ["O", 0.8348, 0.3856, 0.906], ["Hf", 0.8857, 0.1525, 0.754], ["Zn", 0.5222, 0.8244, 0.6943], ["Zn", 0.4733, 0.6403, 0.8193], ["O", 0.6641, 0.812, 0.9072], ["O", 0.7188, 0.9665, 0.729], ["Zn", 0.7065, 0.2284, 0.6943], ["Zn", 0.4941, 0.976, 0.7553], ["O", 0.3354, 0.1663, 0.9604], ["Hf", 0.6581, 0.7776, 0.757], ["Hf", 0.675, 0.0113, 0.8131], ["O", 0.0742, 0.7909, 0.9008], ["Zn", 0.2084, 0.1985, 0.7029], ["O", 0.0377, 0.6937, 0.7231], ["Hf", 0.7613, 0.7619, 0.8734], ["Hf", 0.4916, 0.6829, 0.9324], ["O", 0.8326, 0.1756, 0.963], ["Hf", 0.1761, 0.6668, 0.6982], ["Zn", 0.2635, 0.5612, 0.764], ["O", 0.1767, 0.3374, 0.6691], ["O", 0.5076, 0.0066, 0.667], ["Zn", 0.9246, 0.8818, 0.8091], ["O", 0.2007, 0.5176, 0.7218], ["O", 0.8375, 0.1744, 0.6684], ["O", 0.7445, 0.9294, 0.8473], ["O", 0.9979, 0.9932, 0.6688], ["O", 0.6546, 0.8392, 0.9633], ["O", 0.1434, 0.3307, 0.96], ["Hf", 0.2597, 0.5632, 0.8711], ["O", 0.076, 0.342, 0.852], ["O", 0.2722, 0.2028, 0.7844], ["Zn", 0.3517, 0.4957, 0.6967], ["O", 0.8388, 0.4574, 0.8467], ["O", 0.0373, 0.0727, 0.8331], ["O", 0.222, 0.203, 0.8959], ["O", 0.162, 0.8286, 0.9623], ["O", 0.3305, 0.0205, 0.9017], ["O", 0.8309, 0.6685, 0.9616], ["Zn", 0.1969, 0.0104, 0.7631], ["Zn", 0.2081, 0.7127, 0.9359], ["O", 0.5644, 0.342, 0.7887], ["O", 0.4976, 0.0128, 0.9625], ["O", 0.5081, 0.5119, 0.666], ["O", 0.1852, 0.8384, 0.6685], ["O", 0.6009, 0.5943, 0.8465], ["O", 0.7208, 0.4803, 0.7327], ["O", 0.0024, 0.5055, 0.9638], ["O", 0.5357, 0.1425, 0.7256], ["O", 0.8634, 0.4942, 0.7888], ["O", 0.6537, 0.3259, 0.9614], ["Hf", 0.4981, 0.1532, 0.9317], ["O", 0.4422, 0.5683, 0.7767], ["Zn", 0.0162, 0.3341, 0.6962], ["Zn", 0.204, 0.7966, 0.8081], ["Zn", 0.9965, 0.8225, 0.9398], ["O", 0.5268, 0.0496, 0.8338], ["O", 0.7087, 0.1517, 0.7778], ["O", 0.9179, 0.1643, 0.9089], ["Zn", 0.6927, 0.3092, 0.7558], ["Hf", 0.6628, 0.5689, 0.6998], ["O", 0.7828, 0.6138, 0.8982], ["Hf", 0.9644, 0.3476, 0.9334], ["O", 0.3339, 0.1564, 0.6673], ["O", 0.8307, 0.6714, 0.6688], ["O", 0.0407, 0.3019, 0.7884]]}, "structure_after_r2scan": {"lattice_angstrom": [[9.228, 5.328, 0.0], [-9.228, 5.328, 0.0], [0.0, 0.0, 43.502]], "sites_fractional": [["Si", 0.0053, 0.5011, 0.6307], ["Si", 0.1727, 0.8344, 0.6299], ["Si", 0.0032, 0.9997, 0.6309], ["Si", 0.1697, 0.3331, 0.6311], ["Si", 0.3381, 0.6677, 0.6297], ["Si", 0.336, 0.1664, 0.6297], ["Si", 0.5024, 0.5011, 0.6289], ["Si", 0.6707, 0.8356, 0.6299], ["Si", 0.5043, 0.0021, 0.6294], ["Si", 0.6687, 0.3389, 0.6315], ["Si", 0.8368, 0.6683, 0.6301], ["Si", 0.8355, 0.1689, 0.6305], ["C", 0.1705, 0.6675, 0.6158], ["C", 0.3367, 0.0005, 0.6152], ["C", 0.1688, 0.1668, 0.6162], ["C", 0.3348, 0.5, 0.6157], ["C", 0.5035, 0.8347, 0.6156], ["C", 0.5019, 0.334, 0.6156], ["C", 0.6704, 0.6684, 0.6154], ["C", 0.8374, 0.0025, 0.6161], ["C", 0.6699, 0.171, 0.6164], ["C", 0.8377, 0.5019, 0.6165], ["C", 0.0044, 0.8342, 0.6163], ["C", 0.0031, 0.3341, 0.6163], ["Si", 0.1671, 0.6667, 0.5722], ["Si", 0.3337, 0.9998, 0.572], ["Si", 0.1667, 0.1667, 0.5725], ["Si", 0.3331, 0.4997, 0.5722], ["Si", 0.5004, 0.8334, 0.5721], ["Si", 0.5003, 0.3331, 0.5722], ["Si", 0.6674, 0.667, 0.5721], ["Si", 0.8342, 0.0006, 0.5724], ["Si", 0.6673, 0.1678, 0.5725], ["Si", 0.834, 0.5001, 0.5726], ["Si", 0.0008, 0.8334, 0.5724], ["Si", 0.0005, 0.3333, 0.5725], ["C", 0.1667, 0.5, 0.5577], ["C", 0.3333, 0.8333, 0.5577], ["C", 0.1667, 1.0, 0.5577], ["C", 0.3333, 0.3333, 0.5577], ["C", 0.5, 0.6667, 0.5577], ["C", 0.5, 0.1667, 0.5577], ["C", 0.6667, 0.5, 0.5577], ["C", 0.8333, 0.8333, 0.5577], ["C", 0.6667, 1.0, 0.5577], ["C", 0.8333, 0.3333, 0.5577], ["C", 0.0, 0.6667, 0.5577], ["C", 0.0, 0.1667, 0.5577], ["Si", 0.1667, 0.5, 0.5142], ["Si", 0.3333, 0.8333, 0.5142], ["Si", 0.1667, 1.0, 0.5142], ["Si", 0.3333, 0.3333, 0.5142], ["Si", 0.5, 0.6667, 0.5142], ["Si", 0.5, 0.1667, 0.5142], ["Si", 0.6667, 0.5, 0.5142], ["Si", 0.8333, 0.8333, 0.5142], ["Si", 0.6667, 1.0, 0.5142], ["Si", 0.8333, 0.3333, 0.5142], ["Si", 0.0, 0.6667, 0.5142], ["Si", 0.0, 0.1667, 0.5142], ["C", 0.1667, 0.6667, 0.4997], ["C", 0.3333, 0.0, 0.4997], ["C", 0.1667, 0.1667, 0.4997], ["C", 0.3333, 0.5, 0.4997], ["C", 0.5, 0.8333, 0.4997], ["C", 0.5, 0.3333, 0.4997], ["C", 0.6667, 0.6667, 0.4997], ["C", 0.8333, 0.0, 0.4997], ["C", 0.6667, 0.1667, 0.4997], ["C", 0.8333, 0.5, 0.4997], ["C", 0.0, 0.8333, 0.4997], ["C", 0.0, 0.3333, 0.4997], ["Si", 0.1667, 0.6667, 0.4563], ["Si", 0.3333, 0.0, 0.4563], ["Si", 0.1667, 0.1667, 0.4563], ["Si", 0.3333, 0.5, 0.4563], ["Si", 0.5, 0.8333, 0.4563], ["Si", 0.5, 0.3333, 0.4563], ["Si", 0.6667, 0.6667, 0.4563], ["Si", 0.8333, 0.0, 0.4563], ["Si", 0.6667, 0.1667, 0.4563], ["Si", 0.8333, 0.5, 0.4563], ["Si", 0.0, 0.8333, 0.4563], ["Si", 0.0, 0.3333, 0.4563], ["C", 1.0, 0.5, 0.442], ["C", 0.1667, 0.8333, 0.442], ["C", 0.0, 0.0, 0.442], ["C", 0.1667, 0.3333, 0.442], ["C", 0.3333, 0.6667, 0.442], ["C", 0.3333, 0.1667, 0.442], ["C", 0.5, 0.5, 0.442], ["C", 0.6667, 0.8333, 0.442], ["C", 0.5, 1.0, 0.442], ["C", 0.6667, 0.3333, 0.442], ["C", 0.8333, 0.6667, 0.442], ["C", 0.8333, 0.1667, 0.442], ["Si", 1.0, 0.5, 0.3984], ["Si", 0.1667, 0.8333, 0.3984], ["Si", 0.0, 0.0, 0.3984], ["Si", 0.1667, 0.3333, 0.3984], ["Si", 0.3333, 0.6667, 0.3984], ["Si", 0.3333, 0.1667, 0.3984], ["Si", 0.5, 0.5, 0.3984], ["Si", 0.6667, 0.8333, 0.3984], ["Si", 0.5, 1.0, 0.3984], ["Si", 0.6667, 0.3333, 0.3984], ["Si", 0.8333, 0.6667, 0.3984], ["Si", 0.8333, 0.1667, 0.3984], ["C", 0.1667, 0.6667, 0.3839], ["C", 0.3333, 0.0, 0.3839], ["C", 0.1667, 0.1667, 0.3839], ["C", 0.3333, 0.5, 0.3839], ["C", 0.5, 0.8333, 0.3839], ["C", 0.5, 0.3333, 0.3839], ["C", 0.6667, 0.6667, 0.3839], ["C", 0.8333, 0.0, 0.3839], ["C", 0.6667, 0.1667, 0.3839], ["C", 0.8333, 0.5, 0.3839], ["C", 0.0, 0.8333, 0.3839], ["C", 0.0, 0.3333, 0.3839], ["H", 0.1667, 0.6667, 0.3593], ["H", 0.3333, 0.0, 0.3593], ["H", 0.1667, 0.1667, 0.3593], ["H", 0.3333, 0.5, 0.3593], ["H", 0.5, 0.8333, 0.3593], ["H", 0.5, 0.3333, 0.3593], ["H", 0.6667, 0.6667, 0.3593], ["H", 0.8333, 0.0, 0.3593], ["H", 0.6667, 0.1667, 0.3593], ["H", 0.8333, 0.5, 0.3593], ["H", 0.0, 0.8333, 0.3593], ["H", 0.0, 0.3333, 0.3593], ["Si", 0.9962, 0.4989, 0.0009], ["Si", 0.1641, 0.8307, 0.9999], ["Si", 0.9956, 0.9966, 0.9985], ["Si", 0.1593, 0.3315, 0.9983], ["Si", 0.33, 0.6656, 0.0009], ["Si", 0.3307, 0.1639, 0.9989], ["Si", 0.4982, 0.5019, 0.9985], ["Si", 0.661, 0.8316, 0.0008], ["Si", 0.4964, 0.9984, 0.0001], ["Si", 0.6617, 0.3289, 0.9994], ["Si", 0.8287, 0.6638, 0.9995], ["Si", 0.8285, 0.1657, 0.0008], ["C", 0.164, 0.6653, 0.0147], ["C", 0.3299, 0.9986, 0.0143], ["C", 0.1631, 0.1652, 0.0124], ["C", 0.3292, 0.4969, 0.0132], ["C", 0.496, 0.8322, 0.015], ["C", 0.4964, 0.3332, 0.0131], ["C", 0.6637, 0.6656, 0.0143], ["C", 0.8308, 0.9984, 0.0137], ["C", 0.6628, 0.1648, 0.0148], ["C", 0.8283, 0.4973, 0.014], ["C", 0.9968, 0.8318, 0.0135], ["C", 0.9966, 0.3321, 0.0148], ["Si", 0.1664, 0.6665, 0.058], ["Si", 0.3327, 0.9998, 0.0576], ["Si", 0.166, 0.1663, 0.057], ["Si", 0.3325, 0.4989, 0.0573], ["Si", 0.4992, 0.8333, 0.058], ["Si", 0.4993, 0.3335, 0.0572], ["Si", 0.666, 0.6661, 0.0577], ["Si", 0.8332, 0.9995, 0.0576], ["Si", 0.6659, 0.1665, 0.0579], ["Si", 0.832, 0.4992, 0.0576], ["Si", 0.9993, 0.8332, 0.0574], ["Si", 0.9997, 0.3331, 0.0579], ["C", 0.1667, 0.5, 0.0722], ["C", 0.3333, 0.8333, 0.0722], ["C", 0.1667, 1.0, 0.0722], ["C", 0.3333, 0.3333, 0.0722], ["C", 0.5, 0.6667, 0.0722], ["C", 0.5, 0.1667, 0.0722], ["C", 0.6667, 0.5, 0.0722], ["C", 0.8333, 0.8333, 0.0722], ["C", 0.6667, 1.0, 0.0722], ["C", 0.8333, 0.3333, 0.0722], ["C", 0.0, 0.6667, 0.0722], ["C", 0.0, 0.1667, 0.0722], ["Si", 0.1667, 0.5, 0.1158], ["Si", 0.3333, 0.8333, 0.1158], ["Si", 0.1667, 1.0, 0.1158], ["Si", 0.3333, 0.3333, 0.1158], ["Si", 0.5, 0.6667, 0.1158], ["Si", 0.5, 0.1667, 0.1158], ["Si", 0.6667, 0.5, 0.1158], ["Si", 0.8333, 0.8333, 0.1158], ["Si", 0.6667, 1.0, 0.1158], ["Si", 0.8333, 0.3333, 0.1158], ["Si", 0.0, 0.6667, 0.1158], ["Si", 0.0, 0.1667, 0.1158], ["C", 0.1667, 0.6667, 0.1303], ["C", 0.3333, 0.0, 0.1303], ["C", 0.1667, 0.1667, 0.1303], ["C", 0.3333, 0.5, 0.1303], ["C", 0.5, 0.8333, 0.1303], ["C", 0.5, 0.3333, 0.1303], ["C", 0.6667, 0.6667, 0.1303], ["C", 0.8333, 0.0, 0.1303], ["C", 0.6667, 0.1667, 0.1303], ["C", 0.8333, 0.5, 0.1303], ["C", 0.0, 0.8333, 0.1303], ["C", 0.0, 0.3333, 0.1303], ["Si", 0.1667, 0.6667, 0.1737], ["Si", 0.3333, 0.0, 0.1737], ["Si", 0.1667, 0.1667, 0.1737], ["Si", 0.3333, 0.5, 0.1737], ["Si", 0.5, 0.8333, 0.1737], ["Si", 0.5, 0.3333, 0.1737], ["Si", 0.6667, 0.6667, 0.1737], ["Si", 0.8333, 0.0, 0.1737], ["Si", 0.6667, 0.1667, 0.1737], ["Si", 0.8333, 0.5, 0.1737], ["Si", 0.0, 0.8333, 0.1737], ["Si", 0.0, 0.3333, 0.1737], ["C", 1.0, 0.5, 0.188], ["C", 0.1667, 0.8333, 0.188], ["C", 0.0, 0.0, 0.188], ["C", 0.1667, 0.3333, 0.188], ["C", 0.3333, 0.6667, 0.188], ["C", 0.3333, 0.1667, 0.188], ["C", 0.5, 0.5, 0.188], ["C", 0.6667, 0.8333, 0.188], ["C", 0.5, 1.0, 0.188], ["C", 0.6667, 0.3333, 0.188], ["C", 0.8333, 0.6667, 0.188], ["C", 0.8333, 0.1667, 0.188], ["Si", 1.0, 0.5, 0.2315], ["Si", 0.1667, 0.8333, 0.2315], ["Si", 0.0, 0.0, 0.2315], ["Si", 0.1667, 0.3333, 0.2315], ["Si", 0.3333, 0.6667, 0.2315], ["Si", 0.3333, 0.1667, 0.2315], ["Si", 0.5, 0.5, 0.2315], ["Si", 0.6667, 0.8333, 0.2315], ["Si", 0.5, 1.0, 0.2315], ["Si", 0.6667, 0.3333, 0.2315], ["Si", 0.8333, 0.6667, 0.2315], ["Si", 0.8333, 0.1667, 0.2315], ["C", 0.1667, 0.6667, 0.246], ["C", 0.3333, 0.0, 0.246], ["C", 0.1667, 0.1667, 0.246], ["C", 0.3333, 0.5, 0.246], ["C", 0.5, 0.8333, 0.246], ["C", 0.5, 0.3333, 0.246], ["C", 0.6667, 0.6667, 0.246], ["C", 0.8333, 0.0, 0.246], ["C", 0.6667, 0.1667, 0.246], ["C", 0.8333, 0.5, 0.246], ["C", 0.0, 0.8333, 0.246], ["C", 0.0, 0.3333, 0.246], ["H", 0.1667, 0.6667, 0.2706], ["H", 0.3333, 0.0, 0.2706], ["H", 0.1667, 0.1667, 0.2706], ["H", 0.3333, 0.5, 0.2706], ["H", 0.5, 0.8333, 0.2706], ["H", 0.5, 0.3333, 0.2706], ["H", 0.6667, 0.6667, 0.2706], ["H", 0.8333, 0.0, 0.2706], ["H", 0.6667, 0.1667, 0.2706], ["H", 0.8333, 0.5, 0.2706], ["H", 0.0, 0.8333, 0.2706], ["H", 0.0, 0.3333, 0.2706], ["O", 0.5828, 0.0786, 0.8961], ["Hf", 0.1511, 0.9847, 0.876], ["Zn", 0.1757, 0.1794, 0.9395], ["O", 0.8487, 0.2836, 0.7279], ["Zn", 0.6752, 0.4908, 0.9367], ["O", 0.294, 0.1714, 0.8447], ["O", 0.5074, 0.5222, 0.9603], ["Hf", 0.4238, 0.1477, 0.8142], ["O", 0.6761, 0.843, 0.6675], ["O", 0.3668, 0.3336, 0.7198], ["O", 0.3489, 0.9751, 0.7832], ["O", 0.0056, 0.1472, 0.7206], ["Hf", 0.1698, 0.2502, 0.8169], ["O", 0.3344, 0.6679, 0.9629], ["Zn", 0.6947, 0.2497, 0.8698], ["O", 0.5321, 0.8299, 0.783], ["O", 0.3592, 0.7446, 0.904], ["Hf", 0.4114, 0.9115, 0.8733], ["Zn", 0.4254, 0.3677, 0.7609], ["O", 0.3416, 0.6688, 0.6679], ["O", 0.8766, 0.7094, 0.8401], ["O", 0.389, 0.508, 0.899], ["Hf", 0.7066, 0.5028, 0.821], ["Zn", 0.8018, 0.9826, 0.9375], ["O", 0.3204, 0.4327, 0.8394], ["O", 0.2408, 0.9002, 0.8457], ["Zn", 0.002, 0.8366, 0.6964], ["Hf", 0.8909, 0.6418, 0.7568], ["O", 0.6687, 0.3556, 0.6692], ["O", 0.041, 0.8186, 0.7828], ["O", 0.8079, 0.1838, 0.8374], ["Hf", 0.9145, 0.1071, 0.8651], ["O", 0.363, 0.8382, 0.7176], ["O", 0.5432, 0.6485, 0.718], ["O", 0.0964, 0.5865, 0.8503], ["O", 0.3995, 0.7301, 0.8467], ["Zn", 0.8389, 0.0016, 0.6913], ["O", 0.5602, 0.3148, 0.8472], ["O", 0.9429, 0.9324, 0.8866], ["O", 0.5199, 0.3264, 0.9098], ["O", 0.0241, 0.5063, 0.6687], ["Hf", 0.3683, 0.0277, 0.6973], ["O", 0.993, 0.9925, 0.9592], ["O", 0.8188, 0.7508, 0.727], ["O", 0.1833, 0.9952, 0.719], ["O", 0.7309, 0.6559, 0.7845], ["O", 0.8201, 0.9569, 0.7839], ["Hf", 0.9467, 0.5686, 0.8841], ["Hf", 0.4129, 0.3483, 0.8755], ["O", 0.1535, 0.5887, 0.7933], ["Hf", 0.9817, 0.4248, 0.8179], ["O", 0.1054, 0.5169, 0.9068], ["O", 0.8284, 0.3716, 0.9058], ["Hf", 0.8735, 0.1367, 0.7542], ["Zn", 0.5221, 0.8189, 0.6947], ["Zn", 0.4631, 0.6247, 0.8187], ["O", 0.6555, 0.7959, 0.907], ["O", 0.7012, 0.949, 0.7292], ["Zn", 0.7052, 0.2284, 0.6944], ["Zn", 0.4914, 0.9631, 0.7549], ["O", 0.3307, 0.1581, 0.9606], ["Hf", 0.6475, 0.7589, 0.7569], ["Hf", 0.6649, 0.9938, 0.8135], ["O", 0.0674, 0.7752, 0.9011], ["Zn", 0.188, 0.178, 0.7007], ["O", 0.0353, 0.6838, 0.7233], ["Hf", 0.7531, 0.7466, 0.8734], ["Hf", 0.484, 0.6702, 0.9328], ["O", 0.8287, 0.1682, 0.9632], ["Hf", 0.1763, 0.6616, 0.698], ["Zn", 0.2557, 0.5446, 0.7635], ["O", 0.1717, 0.3316, 0.6692], ["O", 0.5056, 0.0049, 0.6672], ["Zn", 0.9158, 0.8651, 0.809], ["O", 0.1945, 0.508, 0.7214], ["O", 0.8347, 0.1718, 0.6688], ["O", 0.7369, 0.9139, 0.8475], ["O", 0.0011, 0.9927, 0.669], ["O", 0.6495, 0.8306, 0.9631], ["O", 0.1393, 0.3223, 0.96], ["Hf", 0.2538, 0.5513, 0.8711], ["O", 0.0669, 0.3235, 0.8519], ["O", 0.2646, 0.185, 0.7853], ["Zn", 0.3481, 0.4821, 0.697], ["O", 0.8298, 0.4397, 0.8463], ["O", 0.0303, 0.0549, 0.834], ["O", 0.2117, 0.1888, 0.8958], ["O", 0.1581, 0.8222, 0.9623], ["O", 0.3228, 0.0094, 0.9016], ["O", 0.8259, 0.6607, 0.9617], ["Zn", 0.1915, 0.9943, 0.7626], ["Zn", 0.1999, 0.7031, 0.9356], ["O", 0.557, 0.3284, 0.7884], ["O", 0.4948, 0.0063, 0.9627], ["O", 0.5067, 0.5055, 0.6664], ["O", 0.1835, 0.8336, 0.6685], ["O", 0.594, 0.5822, 0.8457], ["O", 0.714, 0.4704, 0.7325], ["O", 0.9977, 0.4961, 0.9635], ["O", 0.5335, 0.1383, 0.7256], ["O", 0.8568, 0.4813, 0.7885], ["O", 0.6489, 0.3175, 0.9615], ["Hf", 0.4909, 0.1426, 0.932], ["O", 0.4345, 0.5513, 0.7762], ["Zn", 0.0117, 0.3291, 0.6966], ["Zn", 0.1976, 0.7823, 0.8075], ["Zn", 0.9912, 0.8126, 0.9399], ["O", 0.519, 0.0364, 0.8341], ["O", 0.6966, 0.1335, 0.7778], ["O", 0.9112, 0.1502, 0.909], ["Zn", 0.6845, 0.297, 0.7557], ["Hf", 0.6679, 0.5627, 0.6983], ["O", 0.7744, 0.598, 0.8981], ["Hf", 0.9598, 0.3363, 0.9336], ["O", 0.3329, 0.1522, 0.6672], ["O", 0.8356, 0.6718, 0.6683], ["O", 0.0309, 0.283, 0.7884]]}, "definitions": "The barrier for holes is the channel's valence edge less the insulator's, and that for electrons is the insulator's conduction edge less the channel's. By our own rule, the glass's valence edge passes over one filled level for every 20 anions, which in oxides usually puts it 0.2 to 0.7 eV under the highest, and with nitrogen can put it further. Its conduction edge passes over up to as many empty levels that are spread over fewer than ten atoms.", "run_times": ["r²SCAN and HSE06 on the channel's crystal (8 atoms): 8 s on 16 vCPUs (Intel Xeon).", "melt, quench and vibrations of the glass with PET-MAD, 6 runs (115 atoms): 2,592 to 3,859 s each on 4 vCPUs (AMD EPYC).", "r²SCAN relaxation of the glass in the DFT code, 6 runs (115 atoms): 152 to 586 s each on 16 vCPUs (AMD EPYC, Intel Xeon).", "levels of the glass in the DFT code, once with HSE06 and twice with dielectric-dependent PBE0, 6 runs (115 atoms): 566 to 1,072 s each on 16 vCPUs (AMD EPYC, Intel Xeon).", "melt and quench of the insulator on the channel with PET-MAD, 10 runs (285 atoms): 854 to 1,776 s each on 16 vCPUs (AMD EPYC, Intel Xeon).", "r²SCAN relaxation of the stack in the DFT code, 10 runs (381 atoms): 291 to 664 s each on 16 vCPUs (Intel Xeon)."]}